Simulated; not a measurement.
{"formula": "PbAlBrCl4", "space_group": "C2/m", "property": "spin–orbit splittings at the band edges", "method": {"name": "r²SCAN with spin–orbit coupling", "program": "dft", "known_error": "In our tests on 11 semiconductors with no atom heavier than tellurium, r²SCAN's split-off energies were typically 5% under the measured ones (in Carrier and Wei, arXiv:cond-mat/0403409), while its gaps are usually too narrow, and its spin splittings have had only one test against measurement (Sakano et al., arXiv:1205.3005)."}, "notes": ["The bands, and so the gap, were made self-consistent with spin–orbit coupling, with no atom moved.", "The crystal has an inversion, which with time reversal keeps every level twofold, so no band's spins are split.", "Coordinates of k are in the reciprocal axes of the conventional cell.", "The remaining notes are on the crystal's structure and ground state.", "Without spin–orbit coupling, the gap in r²SCAN+rVV10 of a halide of Tl or Pb is typically about 10% too narrow.", "With spin–orbit coupling a gap in r²SCAN+rVV10 is usually too narrow, so it needn't be nearer the real one than the gap without."], "structure": {"cell": {"a": 11.539, "b": 9.179, "c": 9.506, "beta": 112.48}, "sites": [["Pb", "4i", 0.0629, 0, 0.2388], ["Al", "4i", 0.3534, 0, 0.6521], ["Br", "4i", 0.1732, 0, 0.0208], ["Cl", "4i", 0.1601, 0, 0.6255], ["Cl", "4i", 0.3434, 0, 0.4219], ["Cl", "8j", 0.0424, 0.3181, 0.2177]], "relaxed_in": "r²SCAN+rVV10", "starting_structure": "a calculated one from the Alexandria database"}, "values": {"r²SCAN_gap_without_the_coupling_eV": 4.3, "r²SCAN_gap_with_the_coupling_eV": 3.57, "valence_top_at": "zone-boundary point k = (0.5, 0.5, −0.5)", "conduction_bottom_at": "near k = (0, 0.5, 0.5)", "valence_spin_splitting_meV": 0, "valence_spin_splitting_coefficient_α_eV_Å": 0, "conduction_spin_splitting_meV": 0, "conduction_spin_splitting_coefficient_α_eV_Å": 0}, "ground_state": {"method": "r²SCAN+rVV10", "program": "dft", "energy_above_hull_meV_per_atom": 56, "magnetic_order": "none"}, "notes_on_the_results": {"notes": ["Without the coupling, the valence edge at the zone-boundary point k = (0.5, 0.5, −0.5) has three levels within 392 meV. With it, the second pair of levels there lies 301 meV lower than the first, and the third 497 meV lower. The closest fit to one threefold level has a split-off energy of 238 meV. That doesn't count as a value, since levels so far apart may be unrelated, and fit by chance.", "Without the coupling, the conduction edge isn't a threefold level that lies clear of the other bands, so it gets no split-off energy."]}, "run_times": {"this_property": ["r²SCAN single point (14 atoms, 18 k-points): 5 s on 4 vCPUs (AMD EPYC).", "r²SCAN single point (14 atoms, 100 k-points): 5 s on 16 vCPUs (AMD EPYC).", "r²SCAN single point with band energies, 3 runs (14 atoms, 18 k-points): from 7 s (bands at 30 k-points) to 14 s (bands at 73 k-points) on 16 vCPUs (Intel Xeon), summing to 35 s.", "r²SCAN+SOC single point with band energies (14 atoms, 18 k-points, with a search for the band edges over many further k-points): 15 s on 16 vCPUs (Intel Xeon).", "Together these used 15 vCPU-minutes."]}}